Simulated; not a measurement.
{"formula": "Pr3NiGa10", "space_group": "Pmmm", "property": "electric field gradients and quadrupole couplings", "method": {"name": "r²SCAN", "program": "our DFT code", "known_error": "In our tests on 74 crystals, 83 quadrupole couplings of various elements lay typically 10% from the measured ones, and within 25% four times in five, though small ones can be far off."}, "notes": ["The gradients are for atoms at rest. Vzz is the tensor's principal value of largest size. A coupling is the size of eQVzz/h, for the isotope's tabulated quadrupole moment Q (Stone, IAEA, INDC(NDS)-0833, 2021). A site's number counts its element's sites in the structure's order.", "The gradient at Ni is less sure than the known error says. In our repeats of gradients over 0.3 × 10²¹ V/m² that passed our other checks, our DFT code's and VASP's sizes differed by over a quarter at 17 of 48 sites of Ni and 12 of 44 of Ir, against 4% of all others.", "In our tests on five metals of lanthanides with 4f in the core, each relaxed in both codes, our DFT code's and VASP's gradients at atoms other than the lanthanide and Pt differed by up to a quarter, and small ones and their asymmetries by more.", "Any hyperfine field from the 4f moments of Pr is left out.", "The remaining notes are on the crystal's structure and ground state.", "Pr is calculated as trivalent, with its 4f electrons held in the core, so their moment and levels are left out. Its PAW file is pslibrary's, regenerated with an added f projector that was set by agreement with VASP."], "caution": "Some of these results are doubtful; see the notes after them.", "structure": {"cell": {"a": 4.263, "b": 4.282, "c": 15.202}, "sites": [["Pr", "1a", 0, 0, 0], ["Pr", "2s", 0.5, 0, 0.2518], ["Ni", "1d", 0.5, 0, 0.5], ["Ga", "2q", 0, 0, 0.4161], ["Ga", "2r", 0, 0.5, 0.1583], ["Ga", "2r", 0, 0.5, 0.3177], ["Ga", "2t", 0.5, 0.5, 0.0809], ["Ga", "2t", 0.5, 0.5, 0.4159]], "relaxed_in": "r²SCAN", "starting_structure": "a calculated one from the Materials Project"}, "values": {"sites": {"Pr1": {"Vzz_1e21_V_per_m2": null}, "Pr2": {"Vzz_1e21_V_per_m2": null}, "Ni": {"Vzz_1e21_V_per_m2": -2.16, "asymmetry": 0.33, "isotope": "61Ni", "quadrupole_coupling_size_MHz": 8.46, "highest_NQR_line_MHz": 4.31}, "Ga1": {"Vzz_1e21_V_per_m2": 8.04, "asymmetry": 0.08, "Vzz_axis": "along b", "isotope": "69Ga", "quadrupole_coupling_size_MHz": 33.2, "highest_NQR_line_MHz": 16.6}, "Ga2": {"Vzz_1e21_V_per_m2": 1.01, "asymmetry": 0.15, "Vzz_axis": "along b", "isotope": "69Ga", "quadrupole_coupling_size_MHz": 4.18, "highest_NQR_line_MHz": 2.1}, "Ga3": {"Vzz_1e21_V_per_m2": -2.29, "asymmetry": 0.07, "Vzz_axis": "along c (towards a neighbouring Ga)", "isotope": "69Ga", "quadrupole_coupling_size_MHz": 9.49, "highest_NQR_line_MHz": 4.75}, "Ga4": {"Vzz_1e21_V_per_m2": -0.59, "asymmetry": 0.06, "Vzz_axis": "along a", "isotope": "69Ga", "quadrupole_coupling_size_MHz": 2.42, "highest_NQR_line_MHz": 1.21}, "Ga5": {"Vzz_1e21_V_per_m2": 7.26, "asymmetry": 0.11, "Vzz_axis": "along a", "isotope": "69Ga", "quadrupole_coupling_size_MHz": 30.0, "highest_NQR_line_MHz": 15.0}}}, "ground_state": {"method": "r²SCAN", "program": "our DFT code", "energy_above_hull_meV_per_atom": 0, "magnetic_order_without_4f_moments": "none"}, "notes_on_the_results": {"notes": ["In 10²¹ V/m², Vzz comes out as +2.96 (asymmetry 0.81) at Pr1 and −2.41 (asymmetry 0.41) at Pr2. That isn't given as a value, since the 4f electrons are frozen as a round shell, which leaves out their own gradient.", "At Ga2, a coarser mesh of k-points changes the gradient by 13%.", "By Löwdin's projections, Ga1's p orbital along the axis of Vzz holds 0.58 electrons, and the two across it 0.78 each on average; Ga3's p orbital along the axis of Vzz holds 0.78 electrons, and the two across it 0.76 each on average; Ga5's p orbital along the axis of Vzz holds 0.59 electrons, and the two across it 0.78 each on average. These counts move charge from anions to cations, so they compare only between sites with like neighbours, and to about 0.03 electron. In our tests an imbalance of under 0.2 electron followed the gradient poorly.", "At Ni, a coarser mesh of k-points may change the gradient by up to a quarter, or by 0.04 × 10²¹ V/m² where it is small.", "Where the asymmetry is near 1, Vzz's sign and axis say little."]}, "run_times": {"this_property": ["Our DFT code, r²SCAN single point with electric field gradients, 2 runs (14 atoms): 17 s (324 k-points) and 26 s (660 k-points) on 16 vCPUs (AMD EPYC).", "Our DFT code, r²SCAN single point (14 atoms, 324 k-points): 24 s on 16 vCPUs (AMD EPYC).", "Together these used 18 vCPU-minutes."]}}